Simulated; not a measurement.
{"formula": "CdZnS2", "space_group": "Pna2_1", "property": "phonon spectrum", "method": {"name": "harmonic phonons by finite displacements in r²SCAN", "program": "The DFT code for the forces and phonopy 4.13 for the interpolation, with our own scripts for the force constants and sums", "known_error": "In our tests of r²SCAN on insulators without moments, the highest optical frequency at Γ, without any longitudinal shift, was typically 1.3% from the measured one (91 crystals) and the entropy at 298 K 1.2% (62), with nine in ten within about 6 and 4%, but one soft polar mode was 30% too low."}, "notes": ["The force constants are from frozen waves at 8 distinct wavevectors, on a superlattice that is at least 12 Å across.", "The LO–TO splitting is from Born charges and ε∞ found by perturbation theory with r²SCAN.", "The optical frequencies at Γ are without the shift of the longitudinal modes.", "The sums over the modes are given whether or not the crystal survives to each temperature, and leave out anharmonicity and thermal expansion.", "An instability between the calculated wavevectors could be missed, as could a weak one to a uniform strain.", "The Debye temperature is that of a Debye spectrum with the same mean frequency, and can lie far from the usual one, which rests on the sound waves.", "The dispersion's lines are in the reciprocal axes of the conventional cell, and run from Γ up to the wave that doubles the primitive cell. A point with * is interpolated, which is least sure for the lowest branches, and can make a real mode imaginary. At ζ = 0 the longitudinal modes have their shift for that direction.", "Wavevectors q are in the reciprocal axes of the conventional cell.", "The remaining notes are on the crystal's structure and ground state.", "The gap in r²SCAN is typically 20 to 30% too narrow, by our tests."], "values": {"has_imaginary_modes": false, "highest_frequency_cm-1": 331, "optical_frequencies_at_gamma_cm-1": [51, 52, 52, 65, 66, 72, 74, 80, 81, 85, 90, 92, 98, 102, 140, 141, 162, 163, 163, 171, 171, 244, 247, 251, 253, 254, 257, 268, 270, 272, 274, 280, 282, 283, 288, 298, 299, 303, 310, 311, 316, 316, 320, 320, 325], "highest_longitudinal_frequency_at_gamma_cm-1": 331, "frequencies_at_zone_boundary_cm-1": {"q = (1/2, 0, 0)": [41, 41, 47, 47, 53, 53, 63, 63, 70, 70, 75, 75, 93, 93, 97, 97, 110, 110, 155, 155, 164, 164, 171, 171, 250, 250, 253, 253, 261, 261, 272, 272, 274, 274, 282, 282, 291, 291, 294, 294, 311, 311, 316, 316, 319, 319, 326, 326], "q = (0, 0, 1/2)": [43, 43, 43, 43, 55, 55, 57, 57, 69, 69, 71, 71, 90, 90, 92, 92, 120, 120, 163, 163, 167, 167, 175, 175, 250, 250, 254, 254, 263, 263, 265, 265, 277, 277, 283, 283, 295, 295, 299, 299, 307, 307, 308, 308, 319, 319, 326, 326], "q = (0, 1/2, 0)": [43, 43, 45, 45, 65, 65, 72, 72, 80, 80, 85, 85, 91, 91, 98, 98, 99, 99, 153, 153, 159, 159, 167, 167, 250, 250, 253, 253, 265, 265, 268, 268, 279, 279, 283, 283, 296, 296, 300, 300, 309, 309, 315, 315, 320, 320, 324, 324], "q = (0, 1/2, 1/2)": [51, 51, 56, 56, 60, 60, 66, 66, 69, 69, 75, 75, 91, 91, 97, 97, 126, 126, 142, 142, 169, 169, 172, 172, 253, 253, 257, 257, 261, 261, 268, 268, 281, 281, 287, 287, 290, 290, 304, 304, 307, 307, 311, 311, 317, 317, 325, 325], "q = (1/2, 0, 1/2)": [53, 53, 53, 53, 62, 62, 62, 62, 67, 67, 67, 67, 84, 84, 84, 84, 141, 141, 141, 141, 174, 174, 174, 174, 257, 257, 257, 257, 267, 267, 267, 267, 279, 279, 279, 279, 292, 292, 292, 292, 306, 306, 306, 306, 323, 323, 323, 323], "q = (1/2, 1/2, 0)": [55, 55, 56, 56, 59, 59, 62, 62, 73, 73, 80, 80, 96, 96, 98, 98, 123, 123, 136, 136, 164, 164, 166, 166, 252, 252, 258, 258, 264, 264, 264, 264, 278, 278, 287, 287, 288, 288, 301, 301, 311, 311, 314, 314, 319, 319, 324, 324], "q = (1/2, 1/2, 1/2)": [56, 56, 57, 57, 64, 64, 67, 67, 72, 72, 75, 75, 85, 85, 86, 86, 147, 147, 148, 148, 162, 162, 163, 163, 254, 254, 258, 258, 265, 265, 273, 273, 283, 283, 285, 285, 291, 291, 295, 295, 302, 302, 309, 309, 320, 320, 325, 325]}, "dispersion_cm-1": {"(ζ, 0, 0)": {"ζ = 0": [0, 0, 0, 51, 52, 52, 65, 66, 72, 74, 80, 81, 85, 91, 93, 98, 102, 140, 141, 162, 163, 163, 171, 171, 244, 251, 253, 253, 257, 268, 270, 271, 274, 280, 282, 283, 288, 296, 299, 303, 303, 310, 311, 316, 320, 320, 322, 331], "ζ = 1/4*": [25, 26, 49, 55, 56, 58, 63, 64, 66, 74, 74, 76, 84, 86, 93, 96, 101, 138, 147, 156, 165, 167, 169, 170, 246, 251, 255, 255, 258, 264, 270, 272, 273, 274, 284, 285, 287, 288, 298, 301, 307, 311, 313, 315, 319, 321, 322, 330], "ζ = 1/2": [41, 41, 47, 47, 53, 53, 63, 63, 70, 70, 75, 75, 93, 93, 97, 97, 110, 110, 155, 155, 164, 164, 171, 171, 250, 250, 253, 253, 261, 261, 272, 272, 274, 274, 282, 282, 291, 291, 294, 294, 311, 311, 316, 316, 319, 319, 326, 326]}, "(0, ζ, 0)": {"ζ = 0": [0, 0, 0, 51, 52, 52, 65, 66, 72, 74, 80, 81, 85, 90, 93, 98, 102, 140, 141, 162, 163, 164, 171, 171, 244, 247, 251, 253, 257, 268, 270, 272, 274, 278, 280, 283, 288, 298, 299, 303, 308, 311, 316, 316, 319, 320, 324, 325], "ζ = 1/4*": [23, 23, 48, 54, 57, 63, 66, 68, 71, 72, 80, 80, 89, 91, 96, 98, 100, 122, 149, 159, 161, 162, 168, 169, 245, 248, 253, 254, 260, 268, 270, 270, 272, 281, 281, 284, 290, 298, 300, 302, 308, 310, 315, 316, 319, 320, 324, 325], "ζ = 1/2": [43, 43, 45, 45, 65, 65, 72, 72, 80, 80, 85, 85, 91, 91, 98, 98, 99, 99, 153, 153, 159, 159, 167, 167, 250, 250, 253, 253, 265, 265, 268, 268, 279, 279, 283, 283, 296, 296, 300, 300, 309, 309, 315, 315, 320, 320, 324, 324]}, "(0, 0, ζ)": {"ζ = 0": [0, 0, 0, 51, 52, 52, 65, 66, 72, 74, 80, 81, 85, 90, 93, 98, 102, 140, 141, 162, 163, 164, 171, 171, 247, 251, 253, 253, 257, 268, 270, 272, 272, 280, 282, 283, 288, 298, 299, 303, 303, 310, 311, 316, 320, 320, 325, 329], "ζ = 1/4*": [26, 26, 49, 50, 55, 60, 61, 65, 66, 68, 73, 75, 83, 91, 92, 94, 95, 143, 151, 165, 166, 167, 168, 174, 248, 252, 252, 254, 258, 267, 267, 269, 273, 280, 281, 283, 290, 298, 299, 302, 304, 307, 310, 314, 319, 320, 325, 328], "ζ = 1/2": [43, 43, 43, 43, 55, 55, 57, 57, 69, 69, 71, 71, 90, 90, 92, 92, 120, 120, 163, 163, 167, 167, 175, 175, 250, 250, 254, 254, 263, 263, 265, 265, 277, 277, 283, 283, 295, 295, 299, 299, 307, 307, 308, 308, 319, 319, 326, 326]}}, "density_of_states": {"bin_width_cm-1": 20, "percent_of_modes": [0, 1, 10, 13, 10, 1, 2, 4, 9, 0, 0, 0, 9, 11, 12, 13, 6]}, "mean_frequency_cm-1": 192, "mean_frequency_by_element_cm-1": {"Cd": 100, "Zn": 147, "S": 261}, "debye_temperature_of_the_mean_frequency_K": 369, "widest_gap_cm-1": 68, "branch_groups": [{"branches": 24, "range_cm-1": [0, 176], "kinetic_energy_percent": {"Cd": 45, "Zn": 41, "S": 14}}, {"branches": 24, "range_cm-1": [244, 331], "kinetic_energy_percent": {"S": 86}}], "zero_point_energy_meV_per_atom": 35.7, "vibrational_free_energy_meV_per_atom": {"50 K": 35, "100 K": 31, "200 K": 12, "298 K": -17, "600 K": -149, "1000 K": -382}, "vibrational_entropy_J_per_K_mol_atoms": {"50 K": 4.6, "100 K": 11.8, "200 K": 24.1, "298 K": 32.8, "600 K": 49.4, "1000 K": 62.0}, "isochoric_heat_capacity_J_per_K_mol_atoms": {"50 K": 7.4, "100 K": 14.0, "200 K": 20.7, "298 K": 22.8, "600 K": 24.4, "1000 K": 24.7}, "isochoric_specific_heat_at_298_K_J_per_g_K": 0.378, "mean_on_site_force_constant_N_per_m": {"Cd": 97, "Zn": 107, "S": 139}, "rms_displacement_along_one_axis_at_298_K_Å": {"Cd": 0.121, "Zn": 0.111, "S": 0.103}, "rms_displacement_along_one_axis_at_0_K_Å": {"Cd": 0.045, "Zn": 0.048, "S": 0.051}, "rms_displacement_by_axis_at_298_K_Å": {"Cd": {"a": 0.122, "b": 0.119, "c": 0.123}, "Zn": {"a": 0.111, "b": 0.11, "c": 0.112}, "S": {"a": 0.103, "b": 0.102, "c": 0.103}}}, "structure": {"cell": {"a": 6.866, "b": 7.988, "c": 6.5}, "sites": [["Cd", "4a", 0.0876, 0.1235, 0], ["Zn", "4a", 0.0781, 0.6261, -0.0003], ["S", "4a", 0.0678, 0.6115, 0.6402], ["S", "4a", 0.097, 0.1386, 0.6083]], "relaxed_in": "r²SCAN", "starting_structure": "a calculated one from the Alexandria database"}, "ground_state": {"method": "r²SCAN", "program": "dft", "energy_above_hull_meV_per_atom": 6, "magnetic_order": "none"}, "notes_on_the_results": {"notes": ["The zone's boundary is listed only where a wave doubles the cell. The softest mode there has 63% of its kinetic energy on Cd, 20% on S and 16% on Zn, and moves the atoms mostly along b. Cd moves furthest."]}, "run_times": {"this_property": ["r²SCAN single point (16 atoms, 64 k-points): 21 s on 4 vCPUs (AMD EPYC).", "r²SCAN single point, 108 runs: from 10 s (16 atoms, 64 k-points) to 64 s (32 atoms, 32 k-points) on 16 vCPUs, summing to 39 min.", "r²SCAN DFPT permittivity and Born charges with their ground state (16 atoms, 48 k-points, 150-point k-mesh for the density and further k-points of its own for the field's response): 89 s on 16 vCPUs (AMD EPYC).", "phonopy, phonon spectrum and thermal properties from given force constants (16 atoms): 3 s on 4 vCPUs (AMD EPYC).", "phonopy, phonon density of states from given force constants (16 atoms): 2 s on 4 vCPUs (AMD EPYC).", "phonopy, phonon dispersion from given force constants (16 atoms): 2 s on 4 vCPUs (AMD EPYC).", "Together these used 11 vCPU-hours."]}}